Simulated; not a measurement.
{"formula": "C14H20CoN10O8", "space_group": "P-1", "property": "effective masses", "method": {"name": "r²SCAN+rVV10 without spin–orbit coupling or phonons, as the bare bands' conductivity masses, averaged over each edge's carriers at 300 K", "program": "The DFT code and BoltzTraP2 26.3.1"}, "notes": ["A carrier's mass is the harmonic mean over directions.", "The distance to the next band is the least at one k-point, among the states within 0.1 eV of the edge.", "A density-of-states mass is that of one band with both spins which would hold as many carriers.", "The moments are held in their order, which a real crystal may have lost at 300 K. Another order, even of nearly the same energy, can halve or double a heavy mass.", "Values are capped at 50 mₑ. A heavier mass is only rough, and the interpolation's noise can make it far too light.", "Coordinates of k are in the reciprocal axes of the conventional cell.", "The remaining notes are on the crystal's structure and ground state.", "Without a U, the gap in r²SCAN+rVV10 of a compound with moments on an open d shell can be several times too narrow.", "r²SCAN+rVV10 can choose the wrong magnetic order, or give one to a crystal that really has none."], "caution": "Some of these results are doubtful; see the notes after them.", "values": {"electron_mass_mₑ": "over 50", "electron_masses_by_direction_mₑ": {"at 15° from b": "over 50", "at 16° from the normal to the bc plane": "over 50", "normal to the ab plane": "over 50"}, "electron_density_of_states_mass_mₑ": 13, "effective_density_of_conduction_states_at_300_K_per_cm3": 1.2e+21, "conduction_bottom_at": "zone-boundary point k = (0.5, 0.5, 0)", "distance_to_the_next_conduction_band_of_its_spin_eV": 0.63, "distance_to_the_conduction_bottom_of_the_other_spin_eV": 0.67, "hole_mass_mₑ": "over 50", "hole_masses_by_direction_mₑ": {"along a": 20, "at 7° from the normal to the ab plane": "over 50", "at 8° from the normal to the ac plane": "over 50"}, "hole_density_of_states_mass_mₑ": 11, "effective_density_of_valence_states_at_300_K_per_cm3": 9.2e+20, "valence_top_at": "zone-boundary point k = (0, 0.5, 0)", "distance_to_the_next_valence_band_of_its_spin_eV": 0.04, "distance_to_the_valence_top_of_the_other_spin_eV": 0.85}, "structure": {"cell": {"a": 6.926, "b": 7.959, "c": 9.216, "alpha": 86.08, "beta": 82.67, "gamma": 67.41}, "sites": [["Co", "1a", 0, 0, 0], ["C", "2i", 0.1867, 0.7669, 0.5468], ["C", "2i", 0.2106, 0.5554, 0.3762], ["C", "2i", 0.2724, 0.4206, 0.4865], ["C", "2i", 0.2814, 0.4796, 0.6235], ["C", "2i", 0.2802, 0.2189, 0.9661], ["C", "2i", 0.3701, 0.1841, 0.6231], ["C", "2i", 0.3915, 0.3163, 0.8596], ["O", "2i", 0.1131, 0.986, 0.1974], ["O", "2i", 0.1281, 0.1921, 0.926], ["O", "2i", 0.2711, 0.7891, 0.9151], ["O", "2i", 0.35, 0.175, 0.089], ["N", "2i", 0.1715, 0.729, 0.4109], ["N", "2i", 0.1924, 0.5205, 0.2402], ["N", "2i", 0.2385, 0.6514, 0.6596], ["N", "2i", 0.3284, 0.2349, 0.4881], ["N", "2i", 0.3432, 0.3265, 0.7105], ["H", "2i", 0.1366, 0.8924, 0.2788], ["H", "2i", 0.1542, 0.9085, 0.567], ["H", "2i", 0.1143, 0.6243, 0.173], ["H", "2i", 0.2087, 0.0507, 0.1921], ["H", "2i", 0.2244, 0.3908, 0.2124], ["H", "2i", 0.2567, 0.7423, 0.8212], ["H", "2i", 0.3469, 0.455, 0.8972], ["H", "2i", 0.4062, 0.8051, 0.9038], ["H", "2i", 0.4247, 0.045, 0.664], ["H", "2i", 0.4393, 0.7513, 0.1362]], "relaxed_in": "r²SCAN+rVV10", "starting_structure": "a measured one from the Crystallography Open Database"}, "ground_state": {"method": "r²SCAN+rVV10", "program": "dft", "energy_above_hull_meV_per_atom": 127, "magnetic_order": "ferromagnetic", "kind_of_order_is_decided_in_this_method": false}, "notes_on_the_results": {"notes": ["Electrons, whose edge lies at the zone-boundary point k = (0.5, 0.5, 0): 97 mₑ at 15° from b, 170 at 16° from the normal to the bc plane and 5100 normal to the ab plane, with a harmonic mean of 180. Their density-of-states mass, that of one band with both spins which would hold as many carriers as all their valleys do, is 12.9 mₑ. At the edge's own wavevector, the next band of its spin lies 0.79 eV higher. Among the states within 0.1 eV of the edge, that vertical distance falls to about 0.63 eV. The other spin's edge lies about 0.67 eV higher.", "Holes, whose edge lies at the zone-boundary point k = (0, 0.5, 0): 19.5 mₑ along a, 250 at 7° from the normal to the ab plane and 2200 at 8° from the normal to the ac plane, with a harmonic mean of 54. Their density-of-states mass, that of one band with both spins which would hold as many carriers as all their valleys do, is 11.1 mₑ. At the edge's own wavevector, the next band of its spin lies 0.10 eV lower. Among the states within 0.1 eV of the edge, that vertical distance falls to about 0.04 eV. The other spin's edge lies about 0.85 eV lower.", "HSE06 puts the conduction bottom at zone-boundary point k = (0, 0, 0.5), so the electrons' masses may differ from these.", "The gap of these bands, 1.85 eV, is well under HSE06's, 4.49, but HSE06 can overstate the gaps of such compounds, so either may be the nearer.", "The remaining notes are on the crystal's structure and ground state.", "The magnetic order is undecided, since the lowest states are too close to rank with confidence."], "on_the_method": {"known_error": "We have no test on magnets or on crystals of molecules or on bands as narrow as its electrons' and holes', whose masses depend strongly on the functional, and whose real carriers often hop as small polarons."}}, "run_times": {"this_property": ["r²SCAN+rVV10 single point with band energies, 5 runs (53 atoms, 100 k-points, spin-polarised): from 45 s (bands at 40 k-points) to 3.7 min (bands at 320 k-points) on 16 vCPUs, summing to 9.6 min.", "BoltzTraP2, band interpolation and Boltzmann transport (53 atoms, 3 bands, 61 irreducible k-points): 2 s on 4 vCPUs (AMD EPYC).", "Together these used 2.6 vCPU-hours."]}}